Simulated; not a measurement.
{"material": "amorphous Ba₀.₅Si₀.₅O₀.₉₁N₀.₃₉ on GaN", "family": "amorphous insulators on GaN and silicon carbide", "design": {"channel": "GaN", "host": "Si", "guest": "Ba", "share": 0.5, "nitrogen": 0.3}, "what": "one cell of amorphous Ba₀.₅Si₀.₅O₀.₉₁N₀.₃₉", "formula": "Ba23N18O42Si23", "method": "Quenched from the melt with the learned potential PET-MAD, which also gave the vibrations, and relaxed with its cell in r²SCAN (our DFT code). The gap with vibrations is from one snapshot, so its difference from the gap at rest is noisy. A gap is at Γ. It passes over one filled level for every 20 anions, and up to as many empty ones that are spread over fewer than ten atoms. The optical permittivity is from r²SCAN in VASP.", "check_against_measurements": {"summary": "Barriers for holes were compared with 18 photoemission values from three groups, mostly of simple oxides on GaN. A change of insulator within one group's values was 0.63 eV off, against 1.03 eV for predicting no change, but among the metal oxides alone it was hardly better than predicting no change. Barriers for electrons failed the same check (1.6 eV off, no better than no change), and oxynitrides, the interface's own dipole and the other properties are unchecked.", "properties": {"barrier for holes": {"bar": "missed, with an error in a change of 0.63 eV, where 0.5 was allowed and predicting no change gives 1.03", "least_change_taken_as_resolved": "0.65 eV"}}, "failed": {"barrier for electrons": "an error in a change of 1.63 eV, against a bar of 0.50 and 1.60 for predicting no change"}}, "known_limit": "Against 12 measured cases on GaN and SiC, ten of this method's conduction edges were within about 0.8 eV, as often high as low. MgO's was about 3 eV too low, and that of an oxide of Al and Ti 1.5 eV too high. So a change in the barrier for electrons between insulators was no better than predicting none.", "caveats": ["By our own rule, a cell is partly crystallised if its cations' strongest Bragg peak is over half a perfect crystal's. Glassy ones have 0.15 to 0.4 of it, and some lie between.", "The hybrid's gaps of these glasses can miss those of real films by about 2 eV either way. Silica's is 9.9 eV against a measured 8.9 (Afanas'ev and Stesmans, 2000), and MgO's barriers on GaN are 2.3 eV for holes and 0.1 for electrons, against a measured 1.2 and 2.8 (Supardan and colleagues, 2019)."], "quench_ps": 13.8, "partly_crystallised": false, "density_g_cm3": 4.414, "optical_permittivity_zz": 3.256, "gap_ev": {"r2scan": 2.706, "hse06": 3.515, "dielectric_dependent_pbe0": 4.686, "dielectric_dependent_pbe0_with_vibrations": 4.817}, "cations": {"Ba": {"anions_around": 6.174, "median_bond_angstrom": 2.765}, "Si": {"anions_around": 3.957, "median_bond_angstrom": 1.68}}, "largest_force_left_ev_angstrom": 0.377, "structure_from_learned_potential": {"lattice_angstrom": [[12.264, 0.0, 0.0], [0.0, 12.264, 0.0], [0.0, 0.0, 12.264]], "sites_fractional": [["O", 0.7125, 0.8703, 0.4508], ["O", 0.5378, 0.458, 0.3725], ["O", 0.9127, 0.5947, 0.9437], ["Si", 0.4426, 0.9958, 0.8409], ["N", 0.3401, 0.365, 0.4289], ["O", 0.3395, 0.5425, 0.6341], ["Si", 0.4754, 0.3653, 0.4464], ["Si", 0.8382, 0.9131, 0.4466], ["Ba", 0.5684, 0.8254, 0.6815], ["O", 0.1474, 0.2097, 0.2293], ["Ba", 0.6344, 0.0879, 0.501], ["O", 0.7844, 0.4855, 0.2752], ["N", 0.9414, 0.791, 0.7537], ["Si", 0.8825, 0.9026, 0.7009], ["Si", 0.1979, 0.1903, 0.1093], ["O", 0.9129, 0.7988, 0.1046], ["Ba", 0.3003, 0.6384, 0.858], ["Si", 0.2742, 0.8672, 0.7218], ["O", 0.9007, 0.9198, 0.5675], ["O", 0.1034, 0.5188, 0.4752], ["Ba", 0.0146, 0.052, 0.256], ["Ba", 0.1991, 0.3816, 0.5948], ["Ba", 0.6672, 0.3261, 0.2392], ["Si", 0.6472, 0.2903, 0.9794], ["N", 0.9137, 0.6372, 0.4582], ["N", 0.7745, 0.4223, 0.6961], ["Ba", 0.1804, 0.8362, 0.4371], ["O", 0.437, 0.7414, 0.003], ["O", 0.4984, 0.6168, 0.1787], ["N", 0.0981, 0.7082, 0.023], ["Ba", 0.714, 0.5265, 0.4666], ["O", 0.3237, 0.9212, 0.8364], ["O", 0.0836, 0.6936, 0.6046], ["O", 0.8919, 0.3636, 0.5065], ["Si", 0.0609, 0.7361, 0.7307], ["N", 0.5179, 0.6295, 0.5888], ["Ba", 0.7851, 0.6473, 0.7741], ["N", 0.4573, 0.9671, 0.4841], ["O", 0.703, 0.4053, 0.0204], ["Ba", 0.7175, 0.0575, 0.8473], ["N", 0.5426, 0.9137, 0.8905], ["O", 0.7536, 0.8888, 0.7233], ["O", 0.9156, 0.196, 0.9557], ["Si", 0.4271, 0.1844, 0.0277], ["Ba", 0.7588, 0.9102, 0.1952], ["Ba", 0.5123, 0.509, 0.9875], ["Ba", 0.9776, 0.4267, 0.3071], ["N", 0.6162, 0.7897, 0.089], ["O", 0.8341, 0.0409, 0.4042], ["N", 0.4716, 0.0334, 0.7086], ["Si", 0.0154, 0.5928, 0.538], ["O", 0.0845, 0.6325, 0.8135], ["Ba", 0.3343, 0.1687, 0.3462], ["Si", 0.2046, 0.0806, 0.5718], ["O", 0.8631, 0.0362, 0.0813], ["O", 0.224, 0.3552, 0.8315], ["Si", 0.4917, 0.7396, 0.1331], ["Si", 0.9448, 0.7134, 0.3511], ["N", 0.4172, 0.1064, 0.919], ["O", 0.9243, 0.0148, 0.7605], ["O", 0.3356, 0.6932, 0.4625], ["O", 0.3071, 0.4719, 0.9983], ["Si", 0.8515, 0.1679, 0.0675], ["Ba", 0.9331, 0.1467, 0.572], ["O", 0.616, 0.7021, 0.88], ["O", 0.1686, 0.2971, 0.0287], ["O", 0.7177, 0.1881, 0.0369], ["O", 0.1515, 0.0553, 0.4535], ["Si", 0.7146, 0.3055, 0.7267], ["O", 0.8768, 0.2349, 0.177], ["Ba", 0.8991, 0.3891, 0.9045], ["Si", 0.0373, 0.7539, 0.1424], ["N", 0.0102, 0.6594, 0.2449], ["Si", 0.4765, 0.5107, 0.6497], ["O", 0.1113, 0.8595, 0.1833], ["O", 0.9718, 0.3199, 0.7078], ["O", 0.14, 0.0844, 0.0483], ["Si", 0.2062, 0.4026, 0.9542], ["Si", 0.3959, 0.0175, 0.593], ["O", 0.487, 0.4834, 0.7769], ["N", 0.6531, 0.2768, 0.8418], ["Ba", 0.0964, 0.1728, 0.8475], ["N", 0.3476, 0.7612, 0.6799], ["Si", 0.0448, 0.6115, 0.9443], ["O", 0.7304, 0.1982, 0.6552], ["O", 0.5393, 0.2503, 0.417], ["O", 0.4182, 0.8183, 0.2095], ["O", 0.1546, 0.8256, 0.7664], ["O", 0.3287, 0.1402, 0.5667], ["Ba", 0.781, 0.6159, 0.1158], ["Ba", 0.5185, 0.7952, 0.3933], ["Si", 0.3781, 0.667, 0.5851], ["Ba", 0.2901, 0.9235, 0.0729], ["O", 0.5082, 0.3965, 0.5822], ["Ba", 0.9984, 0.9148, 0.9528], ["N", 0.5201, 0.2832, 0.0335], ["Si", 0.5632, 0.7963, 0.9573], ["O", 0.9571, 0.5256, 0.6407], ["N", 0.3352, 0.1685, 0.1243], ["O", 0.0946, 0.4836, 0.9584], ["Si", 0.9002, 0.4022, 0.6326], ["Ba", 0.3383, 0.5346, 0.308], ["O", 0.1309, 0.1592, 0.6436], ["Ba", 0.4314, 0.2615, 0.7621], ["N", 0.9174, 0.8457, 0.3548], ["N", 0.2605, 0.9618, 0.6226]]}, "structure_after_r2scan": {"lattice_angstrom": [[12.501, -0.278, 0.485], [-0.278, 11.848, -0.499], [0.485, -0.499, 12.055]], "sites_fractional": [["O", 0.6811, 0.8819, 0.5015], ["O", 0.5692, 0.4646, 0.36], ["O", 0.9121, 0.5936, 0.9685], ["Si", 0.4185, 0.0105, 0.8405], ["N", 0.3786, 0.342, 0.4112], ["O", 0.3336, 0.5255, 0.6237], ["Si", 0.5077, 0.363, 0.4272], ["Si", 0.8032, 0.8638, 0.446], ["Ba", 0.5666, 0.8227, 0.6919], ["O", 0.1866, 0.2657, 0.2839], ["Ba", 0.6473, 0.0958, 0.5004], ["O", 0.8332, 0.5327, 0.2796], ["N", 0.9301, 0.7472, 0.7466], ["Si", 0.8461, 0.8158, 0.6757], ["Si", 0.2321, 0.2422, 0.1548], ["O", 0.9053, 0.8481, 0.1271], ["Ba", 0.2916, 0.6141, 0.844], ["Si", 0.2596, 0.8624, 0.7189], ["O", 0.8866, 0.8538, 0.5484], ["O", 0.141, 0.5144, 0.4309], ["Ba", 0.0319, 0.0936, 0.2892], ["Ba", 0.204, 0.3383, 0.5233], ["Ba", 0.7144, 0.3513, 0.2427], ["Si", 0.6884, 0.3446, 0.9686], ["N", 0.9428, 0.6028, 0.4534], ["N", 0.783, 0.4088, 0.6064], ["Ba", 0.1738, 0.7962, 0.3911], ["O", 0.4193, 0.7504, 0.014], ["O", 0.4905, 0.6531, 0.19], ["N", 0.082, 0.7563, 0.025], ["Ba", 0.7112, 0.5712, 0.4948], ["O", 0.2958, 0.9396, 0.8353], ["O", 0.1006, 0.6606, 0.6074], ["O", 0.9509, 0.2865, 0.465], ["Si", 0.0563, 0.7126, 0.7317], ["N", 0.5037, 0.6344, 0.5765], ["Ba", 0.7658, 0.6007, 0.815], ["N", 0.4635, 0.9907, 0.4672], ["O", 0.6843, 0.4595, 0.0523], ["Ba", 0.6841, 0.0708, 0.8606], ["N", 0.5077, 0.9316, 0.8961], ["O", 0.7426, 0.7291, 0.6631], ["O", 0.9716, 0.1801, 0.9647], ["Si", 0.4437, 0.2218, 0.0156], ["Ba", 0.7498, 0.9635, 0.2039], ["Ba", 0.5058, 0.5342, 0.9924], ["Ba", 0.0257, 0.4324, 0.2696], ["N", 0.5599, 0.864, 0.1192], ["O", 0.8419, 0.9887, 0.3994], ["N", 0.4589, 0.0361, 0.7052], ["Si", 0.0445, 0.5642, 0.5178], ["O", 0.0802, 0.6231, 0.827], ["Ba", 0.384, 0.1357, 0.3354], ["Si", 0.196, 0.0632, 0.5868], ["O", 0.8039, 0.0468, 0.0188], ["O", 0.2016, 0.3726, 0.8761], ["Si", 0.4523, 0.7717, 0.151], ["Si", 0.9022, 0.6512, 0.3357], ["N", 0.39, 0.1336, 0.9188], ["O", 0.8208, 0.9389, 0.7462], ["O", 0.3335, 0.6827, 0.4572], ["O", 0.3048, 0.5058, 0.032], ["Si", 0.8646, 0.1693, 0.0484], ["Ba", 0.9352, 0.0768, 0.5924], ["O", 0.6185, 0.7379, 0.9166], ["O", 0.1663, 0.3389, 0.0916], ["O", 0.7803, 0.2666, 0.0184], ["O", 0.137, 0.0489, 0.4713], ["Si", 0.7632, 0.3168, 0.708], ["O", 0.8767, 0.1891, 0.1811], ["Ba", 0.9674, 0.3766, 0.8743], ["Si", 0.0188, 0.7911, 0.1579], ["N", 0.0032, 0.6813, 0.2391], ["Si", 0.4687, 0.5124, 0.6359], ["O", 0.0953, 0.893, 0.2174], ["O", 0.8991, 0.2812, 0.6876], ["O", 0.1869, 0.1174, 0.1087], ["Si", 0.1994, 0.4333, 0.0011], ["Si", 0.3914, 0.0199, 0.5858], ["O", 0.4779, 0.4989, 0.7677], ["N", 0.7367, 0.3725, 0.8392], ["Ba", 0.1776, 0.1559, 0.8891], ["N", 0.3369, 0.7531, 0.6883], ["Si", 0.0382, 0.6321, 0.9671], ["O", 0.692, 0.1993, 0.6879], ["O", 0.5771, 0.2481, 0.3891], ["O", 0.3513, 0.8203, 0.2295], ["O", 0.1343, 0.8265, 0.7621], ["O", 0.313, 0.1409, 0.5753], ["Ba", 0.7648, 0.6571, 0.1339], ["Ba", 0.5181, 0.7869, 0.3929], ["Si", 0.3667, 0.6594, 0.5788], ["Ba", 0.2545, 0.9072, 0.0695], ["O", 0.5223, 0.399, 0.5685], ["Ba", 0.9537, 0.9113, 0.9223], ["N", 0.5663, 0.2719, 0.9747], ["Si", 0.5373, 0.8318, 0.9793], ["O", 0.007, 0.4612, 0.6045], ["N", 0.3682, 0.2656, 0.1286], ["O", 0.0948, 0.5172, 0.0089], ["Si", 0.9104, 0.3654, 0.5738], ["Ba", 0.351, 0.4995, 0.2899], ["O", 0.1158, 0.1186, 0.6857], ["Ba", 0.4887, 0.2685, 0.7465], ["N", 0.8026, 0.7491, 0.3544], ["N", 0.2626, 0.9459, 0.6117]]}, "run_times": ["r²SCAN and HSE06 on the channel's crystal in our DFT code (4 atoms): 11 s on 16 vCPUs (Intel Xeon).", "melt, quench and vibrations of the glass with PET-MAD, 6 runs (106 atoms): 1,385 to 3,229 s each on 4 vCPUs (AMD EPYC).", "r²SCAN relaxation of the glass in our DFT code, 6 runs (106 atoms): 130 to 795 s each on 16 vCPUs (AMD EPYC, Intel Xeon).", "levels of the glass in our DFT code, once with HSE06 and twice with dielectric-dependent PBE0, 6 runs (106 atoms): 310 to 384 s each on 16 vCPUs (Intel Xeon).", "melt and quench of the insulator on the channel with PET-MAD, 10 runs (291 atoms): 984 to 1,784 s each on 16 vCPUs (AMD EPYC, Intel Xeon).", "r²SCAN relaxation of the stack in our DFT code, 10 runs (381 atoms): 373 to 1,045 s each on 16 vCPUs (AMD EPYC, Intel Xeon)."]}